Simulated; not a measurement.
{"film": "amorphous In–Ga–Zn oxide (In:Ga:Zn = 5:1:6)", "defect": "one H in an oxygen vacancy", "method": "Plane-wave PAW DFT in VASP 6.6.1, with the potentials In_d, Ga_d_GW, Zn, O and H, at 450 eV, in a periodic amorphous cell of about 72 metal atoms, made self-consistent at the one k-point (¼, ¼, ¼). Each run begins with a rough one in PBEsol, which in a charged cell gives a BRMIX warning, as it starts from neutral atoms. Every run is a single point at a structure that r²SCAN relaxed in our DFT code, in a cell that a learned potential had quenched. A defect's structure is a minimum from a search about one site. It needn't be the lowest there, nor its charge the stable one. The cell has one defect for about 100 O, and a uniform background cancels any charge. Its O are matched to the perfect film's by the least movement, which also names any vacant site, and a distance from the defect is from the nearest of that site and its H. r²SCAN and LAK are meta-GGAs, and HSE06 is a screened hybrid. A quadrupole coupling, as NMR sees it, is C_Q = eQV_zz/h, where V_zz is the largest principal value in size of the electric field gradient at the nucleus, with the atoms at rest and no spin. η is that tensor's asymmetry, from 0 to 1, and near 1 the sign of C_Q means little. Q is 2.85783 for ²H, −25.58 for ¹⁷O, 772 for ¹¹⁵In, 107 for ⁷¹Ga and 122 for ⁶⁷Zn, in mb (Pyykkö, Mol. Phys. 116, 1328, 2018), the last good to 8%. The cores are frozen, so their polarisation is left out. The atoms described are any H, any hydroxyl's O, the nearest metal to any H on metal and, where electrons are trapped, the nearby metal or pair of metals whose spheres gain most s electrons in r²SCAN. Beside an H, those must also match the metals that hold the electrons in our DFT code. If that leaves no O or no metal, the most changed one is added, which is that within 4 Å whose 1s level the defect moves most, up or down. In, Ga and Zn count as bonded to O within 2.65, 2.35 and 2.5 Å, and to H within 2.45, 2.2 and 2.25, and H to O within 1.3.", "film's_making": "The film is modelled by 7 cubic, periodic and stoichiometric cells of 162 atoms, with no surface and no hydrogen of their own. A learned potential cooled each from a melt, at 10 K/ps from 1,900 to 700 K, at no pressure. 1 more of this film's cells was dropped for beginning to crystallise. r²SCAN relaxed the cells to zero pressure, though a cube keeps a shear stress of about 1 GPa, and aged them: it put a vacancy (neutral, and +2) or a proton at each O, or a hydride beside each metal atom, relaxed, undid that and relaxed again, and kept any form that was over 0.04 eV lower with no O–O or metal–metal bond. A wider search can still find lower ones. A sputtered or ALD film isn't made so, and its structure may differ.", "known_errors": "Against PySCF's r²SCAN with all electrons in 11 small molecules, the gradients at In, Ga and Zn were on average 10 to 12% too small with the usual potentials, and 2 to 4% with semicore ones, which free the next s and p shells. With either they were about 4% too small at O, and 3% too large at H. In four cells of amorphous InGaZnO₄, semicore potentials raised In's by 10%, Ga's by 9% and Zn's by 4%. No value here is corrected for that. In five defects' cells with the usual potentials, a cutoff of 600 eV or four k-points moved an element's in r²SCAN by under 1% on average. No larger cell was tried, and no second code has repeated a film.", "lab_check": "Against seven measured couplings of Zn, Ga and O in crystalline oxides and hydroxides, r²SCAN's median miss was 20%, which misses our bar of 15%, LAK's 20% and HSE06's 18%. r²SCAN's were 20 to 26% too small at three Ga, 43% at the one Zn, and up to 17% too large at three O. With semicore potentials, which we tried afterwards, its median miss was 18%. We found none at In or H, or in a film.", "series": "Quadrupole couplings: single H atoms in oxygen vacancies in amorphous In–Ga–Zn oxide (In:Ga:Zn = 5:1:6)", "cell": {"name": "cell 6, site 133", "atoms_with_no_defect": "In30 Ga6 Zn36 O90", "side_Å": 12.75, "film's_density_g/cm³": 6.14}, "charge": "+1", "hydrogen_is": "H on metal", "metals_about_the_vacant_site_in_the_perfect_film": "In3", "atoms_within_4_Å_of_the_defect_or_described_below,_by_their_numbers_in_this_cell,_xyz_in_Å": "the vacant site: -0.16 0.21 0.38; H 161: 0.00 0.00 0.00; In 9: -0.77 -0.75 -1.63; In 20: 1.86 0.13 0.75; In 19: -0.48 1.88 2.26; O 141: 2.43 -0.22 -1.19; O 83: 1.52 1.55 2.20; O 81: -1.63 -2.35 -0.28; O 160: -0.60 0.03 3.26; O 113: -2.76 0.09 -1.07; O 154: -2.42 1.95 1.42; O 135: 1.98 2.29 -0.61; O 127: 0.75 -2.23 -2.15; O 146: -1.10 2.71 -1.48; In 16: 1.22 1.81 -2.43; O 76: 0.21 0.22 -3.34; Zn 71: 0.68 -1.56 3.21; O 108: 2.31 -1.45 2.12; In 23: -3.64 0.35 0.81; Ga 32: -1.90 -2.63 1.50; O 73: -2.98 -1.12 2.21; Zn 49: -0.12 -3.62 -1.02; O 136: -0.12 3.88 1.34; Zn 61: -1.80 3.64 0.14; In 28: 2.74 -2.29 -1.33; O 119: 1.37 -3.63 0.30; O 158: -0.48 -3.02 2.60", "nuclei": [{"nucleus": "²H of atom 161", "is": "an H on metal", "neighbours_(and_how_many_O_each_metal_has)": "In at 1.96 Å (5 O), In at 2.01 Å (5 O); nearest O at 2.71 and 2.88 Å", "C_Q_MHz": {"r²SCAN": 0.044, "LAK": 0.046, "HSE06": 0.046}, "η": {"r²SCAN": 0.28, "LAK": 0.28, "HSE06": 0.28}}, {"nucleus": "¹⁷O of atom 83", "is": "the most changed O within 4 Å", "neighbours_(and_how_many_O_each_metal_has)": "In at 2.03 Å (5 O), In at 2.06 Å (5 O), In at 2.10 Å (5 O)", "from_the_defect_Å": 2.82, "in_the_perfect_film": "In at 2.06 Å (5 O), In at 2.07 Å (6 O), In at 2.11 Å (6 O)", "moved_from_there_Å": 0.1, "in_the_perfect_film_in_r²SCAN": {"C_Q_MHz": 4.9, "η": 0.66}, "C_Q_MHz": {"r²SCAN": 5.91, "LAK": 5.53, "HSE06": 6.17}, "η": {"r²SCAN": 0.34, "LAK": 0.32, "HSE06": 0.35}}, {"nucleus": "¹¹⁵In of atom 9", "is": "the nearest metal to an H on metal", "neighbours": "O at 2.15, 2.18, 2.20, 2.23 and 2.27 Å; H at 1.96 Å; nearest metal Zn at 3.01 Å", "from_the_defect_Å": 1.96, "in_the_perfect_film": "O at 2.10, 2.20, 2.22, 2.23, 2.25 and 2.25 Å; nearest metal Zn at 3.04 Å", "moved_from_there_Å": 0.21, "in_the_perfect_film_in_r²SCAN": {"C_Q_MHz": -138, "η": 1.0}, "C_Q_MHz": {"r²SCAN": 140, "LAK": 138, "HSE06": 144}, "η": {"r²SCAN": 0.18, "LAK": 0.18, "HSE06": 0.14}}], "other_atoms_within_4_Å": {"columns": "the atom (and its neighbours), its distance from the defect in Å, C_Q in MHz in the perfect film in r²SCAN, the same here in r²SCAN, LAK and HSE06, and η here in r²SCAN", "rows": ["In 20 (5 O and 1 H, was 6 O) 2.01 249 -307 -304 -326 0.32", "In 19 (5 O, was 6 O) 2.54 -202 305 302 320 0.65", "O 141 (In3) 2.71 2.80 3.02 2.79 3.18 0.86", "O 81 (In2GaZn) 2.88 3.49 3.65 3.46 3.77 0.82", "O 160 (InGaZn) 2.93 3.05 3.95 3.62 4.15 0.26", "O 113 (In4) 2.96 3.14 3.24 3.01 3.46 0.74", "O 154 (In2Zn2) 3.04 -2.50 2.67 2.53 -2.87 0.99", "O 135 (In4) 3.09 3.51 3.04 2.78 3.26 0.71", "O 127 (In3Zn) 3.18 3.20 3.26 3.06 3.43 0.56", "O 146 (In2Zn, was In3Zn) 3.26 1.03 0.94 0.84 0.97 0.82", "In 16 (4 O, was 5 O) 3.27 -415 -385 -381 -406 0.21", "O 76 (In3Ga) 3.36 -2.09 -2.10 -2.08 -2.14 0.11", "Zn 71 (4 O) 3.45 19.7 18.9 19.2 19.0 0.50", "O 108 (InZn3) 3.45 -2.25 -2.58 -2.51 -2.68 0.62", "In 23 (5 O) 3.51 -121 -143 -141 -151 0.27", "Ga 32 (4 O) 3.52 25.1 27.1 27.4 28.0 0.36", "O 73 (In2Ga2) 3.62 3.03 3.00 2.88 3.07 0.10", "Zn 49 (5 O) 3.76 14.0 15.6 15.9 15.8 0.62", "O 136 (In3Zn) 3.80 2.83 2.91 2.74 3.08 0.56", "Zn 61 (5 O) 3.81 -22.5 -24.1 -24.7 -25.0 0.82", "In 28 (6 O) 3.81 241 217 215 228 0.66", "O 119 (In2Zn2) 3.89 6.41 6.38 6.00 6.65 0.03", "O 158 (InGaZn) 3.94 3.10 2.69 2.57 2.78 0.81"]}, "run_times": ["r²SCAN ground state, with core levels and field gradients, in VASP, 2 runs (162 atoms): 634 to 776 s each on 16 vCPUs (AMD EPYC, Intel Xeon).", "LAK ground state, with core levels and field gradients, in VASP (162 atoms): 956 s on 16 vCPUs (Intel Xeon).", "HSE06 ground state, with core levels and field gradients, in VASP (162 atoms): 4,047 s on 16 vCPUs (AMD EPYC)."]}